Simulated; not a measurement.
{"formula": "Sr2LaAl9", "space_group": "R-3m", "property": "electric field gradients and quadrupole couplings", "method": {"name": "r²SCAN", "program": "dft", "known_error": "In our tests on 74 crystals, 83 quadrupole couplings of various elements lay typically 10% from the measured ones, and within 25% four times in five, though small ones can be far off."}, "notes": ["The gradients are for atoms at rest. Vzz is the tensor's principal value of largest size. A coupling is the size of eQVzz/h, for the isotope's tabulated quadrupole moment Q (Stone, IAEA, INDC(NDS)-0833, 2021). A site's number counts its element's sites in the structure's order."], "caution": "Some of these results are doubtful; see the notes after them.", "structure": {"cell": {"a": 5.76, "c": 27.08}, "sites": [["Sr", "6c", 0, 0, 0.142], ["La", "3a", 0, 0, 0], ["Al", "3b", 0, 0, 0.5], ["Al", "6c", 0, 0, 0.335], ["Al", "18h", 0.1646, 0.8354, 0.2537]], "relaxed_in": "r²SCAN", "starting_structure": "a calculated one from the Alexandria database"}, "values": {"sites": {"Sr": {"Vzz_1e21_V_per_m2": -1.08, "asymmetry": 0.0, "isotope": "87Sr", "quadrupole_coupling_size_MHz": 7.94, "highest_NQR_line_MHz": 1.32}, "La": {"Vzz_1e21_V_per_m2": 4.69, "asymmetry": 0.0, "isotope": "139La", "quadrupole_coupling_size_MHz": 23.4, "highest_NQR_line_MHz": 5.0}, "Al1": {"Vzz_1e21_V_per_m2": 1.39, "asymmetry": 0.0, "Vzz_axis": "along c", "isotope": "27Al", "quadrupole_coupling_size_MHz": 4.94, "highest_NQR_line_MHz": 1.48}, "Al2": {"Vzz_1e21_V_per_m2": -0.98, "asymmetry": 0.0, "Vzz_axis": "along c", "isotope": "27Al", "quadrupole_coupling_size_MHz": 3.46, "highest_NQR_line_MHz": 1.04}, "Al3": {"Vzz_1e21_V_per_m2": 0.71, "asymmetry": 0.36, "Vzz_axis": "at 70° to its shortest bond (to Al)", "isotope": "27Al", "quadrupole_coupling_size_MHz": 2.5, "highest_NQR_line_MHz": 0.733}}}, "ground_state": {"method": "r²SCAN", "program": "dft", "energy_above_hull_meV_per_atom": 41, "magnetic_order": "none"}, "notes_on_the_results": {"notes": ["By Löwdin's projections, Al1's p orbital along the axis of Vzz holds 0.64 electrons, and the two across it 0.79 each on average; Al2's p orbital along the axis of Vzz holds 0.70 electrons, and the two across it 0.70 each on average; Al3's p orbital along the axis of Vzz holds 0.64 electrons, and the two across it 0.75 each on average. These counts move charge from anions to cations, so they compare only between sites with like neighbours, and to about 0.03 electron. In our tests an imbalance of under 0.2 electron followed the gradient poorly.", "At Sr and La, a coarser mesh of k-points may change the gradient by up to a quarter, or by 0.04 × 10²¹ V/m² where it is small."]}, "run_times": {"this_property": ["r²SCAN single point with electric field gradients (12 atoms, 864 k-points): 9 s on 16 vCPUs (AMD EPYC).", "r²SCAN single point with electric field gradients (12 atoms, 392 k-points): 15 s on 4 vCPUs (AMD EPYC).", "r²SCAN single point (12 atoms, 392 k-points): 17 s on 4 vCPUs (AMD EPYC).", "Together these used 4.5 vCPU-minutes."]}}